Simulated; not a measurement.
{"formula": "SnF3", "space_group": "Fm-3m", "property": "large polarons", "method": {"name": "r²SCAN, by Fröhlich's model and Feynman's solution of it, from the band masses, the Born charges and the vibrations at Γ", "program": "dft", "known_error": "In our tests on six simple semiconductors and halides, the electrons' coupling lay within 20% of the value that follows from measurements in five (listed by Devreese, arXiv:cond-mat/0004497) and was half of it in CuCl (whose measured phonon we took from memory), and holes, edges of d or f bands and compounds of Pb, Bi or Po weren't tested."}, "notes": ["Spin–orbit coupling is left out. Where an edge is made of the levels of Sn, other than s levels, it can change that carrier's mass severalfold, and the other values change with the mass.", "Masses are in electron masses, at the polar phonons' energy from each band edge, and α is the Fröhlich coupling. The model leaves out short-range forces, which can trap a carrier whatever its α.", "The remaining notes are on the crystal's structure and ground state.", "A real form can lie above another if it is made at high pressure or temperature. DFT can also misrank two forms, as r²SCAN puts rutile above anatase, and hcp Co above bcc.", "The gap of a halide in r²SCAN is typically 25 to 35% too narrow, by our tests."], "caution": "Some of these results are doubtful; see the notes after them.", "structure": {"cell": {"a": 8.703}, "sites": [["Sn", "4a", 0, 0, 0], ["Sn", "4b", 0.5, 0.5, 0.5], ["F", "24e", 0.2273, 0, 0]], "relaxed_in": "r²SCAN", "starting_structure": "a calculated one from the Materials Project"}, "values": {"electron_frohlich_coupling": null, "electron_polaron_binding_meV": null, "electron_polaron_mass_m_e": null, "hole_frohlich_coupling": null, "hole_polaron_binding_meV": null, "hole_polaron_mass_m_e": null, "mean_longitudinal_polar_phonon_meV": null}, "ground_state": {"method": "r²SCAN", "program": "dft", "energy_above_hull_meV_per_atom": 36, "magnetic_order": "none"}, "notes_on_the_results": {"notes": ["A vibration at Γ is too near zero to tell whether the crystal would distort. It lies at 28i cm⁻¹, and its kinetic energy is 100% F.", "ε∞ is 2.42. What follows is for the undistorted crystal, and leaves out any vibration that stays imaginary with the long wave's own field. By the others, 1/ε∞ − 1/ε₀, as a mean over directions, is 0.302. The longitudinal polar modes that screen most lie between 21 and 72 meV. One mean stands for them only roughly. Of all this, only ε∞ counts as a value.", "Electrons, at L: the conductivity mass is 0.51, and α uses ⟨√m⟩² = 0.51. Summed over the polar modes, α is 4.31, and with a mean phonon of 38 meV the length √(ħ/2mω) is 14.0 Å. The polaron is bound by 172 meV, and its mass is 1.5. None of these numbers for the electrons counts as a value, since the crystal may distort.", "Holes, at X: the conductivity mass is 1.1, and α uses ⟨√m⟩² = 2.7. Summed over the polar modes, α is 9.90, and with a mean phonon of 38 meV the length √(ħ/2mω) is 6.1 Å. The polaron is bound by 499 meV, and its mass is 1200. With the band's anisotropy, the coupling is taken to add to the polaron's mass as α = 16.06 would in a round band. By direction and band, the masses run from about 0.42 to 73 or more, so one mass stands for them only roughly. The polaron's binding and mass are unsure, since so strongly coupled a carrier may well trap itself and hop, which a large polaron's model doesn't describe. None of these numbers for the holes counts as a value, since the crystal may distort, and since in some directions their band turns back short of the energy at which its mass is fitted, which can make the conductivity mass several times too light.", "The remaining notes are on the crystal's structure and ground state.", "The crystal lies 36 meV per atom above another structure of this formula, one built by analogy with a form of SnGeF₆, in space group C2/c."]}, "run_times": {"this_property": ["r²SCAN DFPT Γ-point phonons, permittivity and Born charges with their ground state (8 atoms, 4×4×4 k-mesh, further k-points of its own for the field's response): 21 s on 4 vCPUs (AMD EPYC).", "r²SCAN single point with band energies, 2 runs (8 atoms, 4×4×4 k-mesh): 5 s (bands at 35 k-points) and 5 s (bands at 56 k-points) on 4 vCPUs (AMD EPYC).", "Together these used 2.1 vCPU-minutes."]}}